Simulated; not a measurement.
{"material": "amorphous Nb₀.₅Ti₀.₅O₁.₃₇N₀.₅₉ on GaN", "family": "amorphous insulators on GaN and silicon carbide", "design": {"channel": "GaN", "host": "Ti", "guest": "Nb", "share": 0.5, "nitrogen": 0.3}, "what": "one cell of amorphous Nb₀.₅Ti₀.₅O₁.₃₇N₀.₅₉", "formula": "Nb18Ti18N22O48", "method": "Quenched from the melt with the learned potential PET-MAD, which also gave the vibrations, and relaxed with its cell in r²SCAN (our DFT code). The gap with vibrations is from one snapshot, so its difference from the gap at rest is noisy. A gap is at Γ. It passes over one filled level for every 20 anions, and up to as many empty ones that are spread over fewer than ten atoms. The optical permittivity is from r²SCAN in VASP.", "check_against_measurements": {"summary": "Barriers for holes were compared with 18 photoemission values from three groups, mostly of simple oxides on GaN. A change of insulator within one group's values was 0.63 eV off, against 1.03 eV for predicting no change, but among the metal oxides alone it was hardly better than predicting no change. Barriers for electrons failed the same check (1.6 eV off, no better than no change), and oxynitrides, the interface's own dipole and the other properties are unchecked.", "properties": {"barrier for holes": {"bar": "missed, with an error in a change of 0.63 eV, where 0.5 was allowed and predicting no change gives 1.03", "least_change_taken_as_resolved": "0.65 eV"}}, "failed": {"barrier for electrons": "an error in a change of 1.63 eV, against a bar of 0.50 and 1.60 for predicting no change"}}, "known_limit": "Against 12 measured cases on GaN and SiC, ten of this method's conduction edges were within about 0.8 eV, as often high as low. MgO's was about 3 eV too low, and that of an oxide of Al and Ti 1.5 eV too high. So a change in the barrier for electrons between insulators was no better than predicting none.", "caveats": ["By our own rule, a cell is partly crystallised if its cations' strongest Bragg peak is over half a perfect crystal's. Glassy ones have 0.15 to 0.4 of it, and some lie between.", "The hybrid's gaps of these glasses can miss those of real films by about 2 eV either way. Silica's is 9.9 eV against a measured 8.9 (Afanas'ev and Stesmans, 2000), and MgO's barriers on GaN are 2.3 eV for holes and 0.1 for electrons, against a measured 1.2 and 2.8 (Supardan and colleagues, 2019)."], "quench_ps": 14.1, "partly_crystallised": false, "density_g_cm3": 4.232, "optical_permittivity_zz": 6.561, "gap_ev": {"r2scan": 2.513, "hse06": 3.336, "dielectric_dependent_pbe0": 3.337, "dielectric_dependent_pbe0_with_vibrations": 3.208}, "cations": {"Nb": {"anions_around": 5.611, "median_bond_angstrom": 1.993}, "Ti": {"anions_around": 5.278, "median_bond_angstrom": 1.945}}, "largest_force_left_ev_angstrom": 0.048, "structure_from_learned_potential": {"lattice_angstrom": [[11.281, 0.0, 0.0], [0.0, 11.281, 0.0], [0.0, 0.0, 11.281]], "sites_fractional": [["Nb", 0.6486, 0.6668, 0.2583], ["O", 0.5163, 0.8086, 0.5168], ["O", 0.1722, 0.9588, 0.225], ["Nb", 0.9502, 0.6491, 0.2512], ["O", 0.8163, 0.8495, 0.9694], ["O", 0.6586, 0.3486, 0.0087], ["N", 0.7767, 0.3566, 0.3898], ["Ti", 0.886, 0.4124, 0.7722], ["O", 0.2569, 0.72, 0.126], ["O", 0.6066, 0.759, 0.8634], ["O", 0.0512, 0.1632, 0.245], ["O", 0.5269, 0.1668, 0.0921], ["O", 0.2773, 0.0554, 0.7964], ["N", 0.8346, 0.0937, 0.35], ["Ti", 0.5225, 0.6299, 0.8134], ["Nb", 0.8865, 0.0259, 0.5034], ["Ti", 0.6075, 0.3823, 0.3918], ["O", 0.9257, 0.8497, 0.5739], ["Nb", 0.4092, 0.9714, 0.8534], ["Ti", 0.5162, 0.637, 0.5237], ["N", 0.4387, 0.6419, 0.6706], ["Nb", 0.4416, 0.1765, 0.4499], ["Ti", 0.7782, 0.9401, 0.2588], ["O", 0.0363, 0.7775, 0.3351], ["O", 0.8925, 0.9708, 0.1491], ["O", 0.511, 0.9548, 0.7163], ["O", 0.5894, 0.5111, 0.285], ["Ti", 0.1648, 0.4198, 0.3706], ["N", 0.8015, 0.7627, 0.2912], ["O", 0.9052, 0.1558, 0.5958], ["N", 0.2643, 0.2143, 0.4025], ["O", 0.6685, 0.6625, 0.4428], ["Nb", 0.5939, 0.3716, 0.6813], ["Nb", 0.3752, 0.3119, 0.1794], ["N", 0.4895, 0.2847, 0.3116], ["Ti", 0.8764, 0.4385, 0.5014], ["O", 0.7793, 0.4371, 0.6381], ["N", 0.0213, 0.3216, 0.4081], ["N", 0.8712, 0.3089, 0.1457], ["Ti", 0.8133, 0.1378, 0.77], ["Nb", 0.662, 0.8325, 0.0069], ["O", 0.9127, 0.2631, 0.8117], ["Nb", 0.6224, 0.1991, 0.9349], ["Ti", 0.2348, 0.8414, 0.0152], ["Ti", 0.4951, 0.0159, 0.1237], ["Ti", 0.1378, 0.8965, 0.3675], ["O", 0.5703, 0.266, 0.5251], ["Nb", 0.1331, 0.0921, 0.1263], ["N", 0.3404, 0.8201, 0.8699], ["N", 0.7582, 0.1066, 0.9286], ["Ti", 0.2611, 0.6919, 0.8033], ["Ti", 0.8039, 0.7449, 0.4741], ["Nb", 0.608, 0.9349, 0.5828], ["O", 0.2889, 0.8621, 0.4196], ["Ti", 0.8557, 0.8438, 0.7188], ["O", 0.7227, 0.7806, 0.6339], ["N", 0.0755, 0.5366, 0.2939], ["O", 0.4428, 0.3508, 0.7356], ["O", 0.7532, 0.0061, 0.6542], ["O", 0.5149, 0.7632, 0.2897], ["N", 0.2753, 0.4361, 0.2352], ["O", 0.1611, 0.2287, 0.6363], ["N", 0.1965, 0.4631, 0.5331], ["N", 0.0925, 0.9305, 0.0086], ["N", 0.5224, 0.0239, 0.4647], ["O", 0.8033, 0.5522, 0.1998], ["N", 0.1771, 0.4933, 0.9979], ["N", 0.6437, 0.9308, 0.163], ["O", 0.9177, 0.9812, 0.8042], ["Ti", 0.3061, 0.4445, 0.9132], ["N", 0.0367, 0.4969, 0.795], ["O", 0.4623, 0.1552, 0.8602], ["O", 0.4193, 0.0069, 0.2666], ["O", 0.8927, 0.5967, 0.4588], ["O", 0.6383, 0.6856, 0.088], ["O", 0.6175, 0.504, 0.7887], ["O", 0.7461, 0.9129, 0.4443], ["O", 0.9831, 0.3883, 0.6235], ["O", 0.3918, 0.5914, 0.9047], ["O", 0.0113, 0.1408, 0.0144], ["O", 0.2679, 0.1924, 0.1259], ["N", 0.6732, 0.244, 0.7655], ["O", 0.3426, 0.9714, 0.0359], ["O", 0.3771, 0.6163, 0.4503], ["Nb", 0.121, 0.1852, 0.4766], ["Nb", 0.1789, 0.5709, 0.1449], ["O", 0.2089, 0.7243, 0.6513], ["N", 0.0116, 0.6493, 0.0978], ["O", 0.5524, 0.9648, 0.9608], ["N", 0.0619, 0.0203, 0.459], ["Nb", 0.8929, 0.25, 0.3019], ["O", 0.3815, 0.1678, 0.6064], ["Nb", 0.9395, 0.9907, 0.9822], ["Nb", 0.7899, 0.4315, 0.0763], ["Ti", 0.3376, 0.2032, 0.7558], ["Nb", 0.1426, 0.3979, 0.6851], ["N", 0.8587, 0.499, 0.9348], ["O", 0.918, 0.719, 0.8012], ["O", 0.4051, 0.378, 0.029], ["O", 0.2571, 0.5216, 0.7467], ["Nb", 0.9925, 0.6089, 0.9101], ["O", 0.2326, 0.3154, 0.8263], ["O", 0.1417, 0.7213, 0.9044], ["Ti", 0.44, 0.8858, 0.3775], ["Ti", 0.2849, 0.6004, 0.5845], ["O", 0.5713, 0.4765, 0.5298]]}, "structure_after_r2scan": {"lattice_angstrom": [[11.197, 0.132, -0.243], [0.132, 11.423, -0.108], [-0.243, -0.108, 11.084]], "sites_fractional": [["Nb", 0.6535, 0.6584, 0.2649], ["O", 0.5242, 0.8083, 0.5082], ["O", 0.1736, 0.9532, 0.2347], ["Nb", 0.954, 0.6546, 0.2539], ["O", 0.7881, 0.8733, 0.9067], ["O", 0.6581, 0.3545, 0.0141], ["N", 0.7831, 0.3454, 0.3884], ["Ti", 0.8904, 0.4027, 0.7723], ["O", 0.2606, 0.7219, 0.133], ["O", 0.595, 0.7592, 0.8856], ["O", 0.0673, 0.1506, 0.2613], ["O", 0.513, 0.1739, 0.0841], ["O", 0.2695, 0.0641, 0.782], ["N", 0.8485, 0.075, 0.3377], ["Ti", 0.524, 0.6303, 0.8241], ["Nb", 0.9083, 0.01, 0.5036], ["Ti", 0.6117, 0.3784, 0.3864], ["O", 0.9277, 0.8533, 0.5899], ["Nb", 0.4021, 0.9763, 0.8416], ["Ti", 0.5151, 0.6401, 0.5218], ["N", 0.4429, 0.6476, 0.6717], ["Nb", 0.4528, 0.1693, 0.4304], ["Ti", 0.7614, 0.936, 0.2725], ["O", 0.0472, 0.7756, 0.3469], ["O", 0.8262, 0.918, 0.1164], ["O", 0.4913, 0.9414, 0.7089], ["O", 0.597, 0.5043, 0.2753], ["Ti", 0.1716, 0.4192, 0.3645], ["N", 0.8044, 0.7593, 0.3083], ["O", 0.8842, 0.1348, 0.5993], ["N", 0.2759, 0.2394, 0.3785], ["O", 0.6736, 0.6553, 0.4478], ["Nb", 0.5919, 0.3759, 0.6745], ["Nb", 0.3686, 0.315, 0.1776], ["N", 0.4978, 0.2843, 0.2988], ["Ti", 0.8795, 0.4335, 0.5028], ["O", 0.7804, 0.435, 0.637], ["N", 0.0284, 0.3172, 0.4038], ["N", 0.8805, 0.3048, 0.1466], ["Ti", 0.8079, 0.1401, 0.7729], ["Nb", 0.6652, 0.8548, 0.0191], ["O", 0.9174, 0.2553, 0.8154], ["Nb", 0.6156, 0.2073, 0.9345], ["Ti", 0.2272, 0.8391, 0.0208], ["Ti", 0.4716, 0.0325, 0.1297], ["Ti", 0.154, 0.8899, 0.3773], ["O", 0.5762, 0.263, 0.5157], ["Nb", 0.1403, 0.0797, 0.1253], ["N", 0.3322, 0.8322, 0.8797], ["N", 0.7501, 0.1118, 0.9359], ["Ti", 0.2632, 0.7028, 0.8034], ["Ti", 0.8132, 0.7389, 0.4857], ["Nb", 0.6134, 0.9303, 0.5907], ["O", 0.3136, 0.8678, 0.4154], ["Ti", 0.8489, 0.8452, 0.7422], ["O", 0.7261, 0.7785, 0.6426], ["N", 0.0743, 0.5343, 0.2893], ["O", 0.4389, 0.344, 0.7097], ["O", 0.7347, 0.9968, 0.6942], ["O", 0.515, 0.7511, 0.2867], ["N", 0.2835, 0.4505, 0.2372], ["O", 0.178, 0.2383, 0.6161], ["N", 0.1917, 0.4717, 0.5269], ["N", 0.0798, 0.9252, 0.0207], ["N", 0.5472, 0.0215, 0.4622], ["O", 0.8098, 0.5517, 0.2011], ["N", 0.1676, 0.5012, 0.9951], ["N", 0.6111, 0.9419, 0.1927], ["O", 0.9337, 0.9928, 0.81], ["Ti", 0.3009, 0.4536, 0.9115], ["N", 0.0363, 0.4965, 0.7838], ["O", 0.4625, 0.1526, 0.845], ["O", 0.411, 0.0442, 0.2849], ["O", 0.9004, 0.5926, 0.4703], ["O", 0.6628, 0.7118, 0.0992], ["O", 0.6138, 0.4988, 0.7954], ["O", 0.7552, 0.9119, 0.4562], ["O", 0.9828, 0.3654, 0.6212], ["O", 0.3899, 0.5981, 0.9078], ["O", 0.9931, 0.1274, 0.0415], ["O", 0.2541, 0.2037, 0.1186], ["N", 0.6723, 0.2496, 0.7658], ["O", 0.3141, 0.9854, 0.0531], ["O", 0.3731, 0.6193, 0.4478], ["Nb", 0.1395, 0.1845, 0.4479], ["Nb", 0.182, 0.5763, 0.1481], ["O", 0.2072, 0.7299, 0.6457], ["N", 0.0128, 0.6604, 0.0991], ["O", 0.5323, 0.9638, 0.9745], ["N", 0.0801, 0.0181, 0.4661], ["Nb", 0.8991, 0.2377, 0.3], ["O", 0.3836, 0.1514, 0.583], ["Nb", 0.9246, 0.9854, 0.9807], ["Nb", 0.7968, 0.4286, 0.0779], ["Ti", 0.3328, 0.2034, 0.7297], ["Nb", 0.1447, 0.4024, 0.6772], ["N", 0.8689, 0.4873, 0.9361], ["O", 0.9219, 0.7166, 0.8133], ["O", 0.4001, 0.3811, 0.025], ["O", 0.258, 0.5291, 0.7436], ["Nb", 0.9981, 0.6004, 0.9149], ["O", 0.2385, 0.3235, 0.8172], ["O", 0.1453, 0.7202, 0.9057], ["Ti", 0.4617, 0.8913, 0.3664], ["Ti", 0.2842, 0.6045, 0.5827], ["O", 0.5678, 0.4758, 0.5223]]}, "run_times": ["r²SCAN and HSE06 on the channel's crystal in our DFT code (4 atoms): 11 s on 16 vCPUs (Intel Xeon).", "melt, quench and vibrations of the glass with PET-MAD, 6 runs (106 atoms): 2,206 to 2,935 s each on 4 vCPUs (AMD EPYC).", "r²SCAN relaxation of the glass in our DFT code, with no result: 943 s on 16 vCPUs (Intel Xeon).", "r²SCAN relaxation of the glass in our DFT code, 5 runs (106 atoms): 494 to 1,170 s each on 16 vCPUs (Intel Xeon).", "levels of the glass in our DFT code, once with HSE06 and twice with dielectric-dependent PBE0, 5 runs (106 atoms): 465 to 590 s each on 16 vCPUs (Intel Xeon).", "melt and quench of the insulator on the channel with PET-MAD, 10 runs (288 atoms): 866 to 2,618 s each on 16 vCPUs (AMD EPYC, Intel Xeon).", "r²SCAN relaxation of the stack in our DFT code, 10 runs (378 atoms): 513 to 1,168 s each on 16 vCPUs (Intel Xeon)."]}